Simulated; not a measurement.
{"material": "amorphous SiO₂/largely crystalline HfO₂ with an oxide layer of 50% Ac and 50% Sn", "family": "dipole layers between amorphous silica and largely crystalline hafnia", "design": {"dopant": "Ac", "codopant": "Sn", "share": 50}, "added_cations_1e14_per_cm2": {"Ac": 3.63, "Sn": 3.63}, "method": "Learned potentials made this structure. NEP89 quenched the two films, and PET-MAD relaxed them, and then, with every mass set to 25 u, melted the middle of the stack at 5000 K, held it at 3200 K for 4.5 ps, cooled it to 1400 K in 9 ps and then to 100 K, and relaxed it. r²SCAN at 500 eV (PAW, Γ point, dipole correction) then relaxed it for up to 12 steps, towards 0.12 eV/Å. Atoms tagged 0 stayed where the potentials put them, and those tagged 2 moved as one body. The undoped stacks' and crystalline oxides' values were calculated beforehand in the DFT code, with the same PAW files. A threshold shift is the vacuum step of a blank, which is the same stack with a layer of HfO₂, less this stack's.", "check_against_measurements": "This method missed its check: for six elements, differences between mean shifts were 0.32 V off, where 0.25 was allowed and predicting no change gives 0.44. That supports a large change's direction, and not its size. The other quantities are unchecked. No measured shift was compared for Ac. No measured shift was compared for Sn.", "limits": "There is no silicon channel, gate metal or fixed charge, and the layer was put at the interface by hand. The potentials have no explicit long-range electrostatics. PET-MAD's energies favour large dipoles more than r²SCAN's do, so it probably exaggerates differences between layers. The slab's free faces can set its gap. The melt's height is fixed by an assumed volume for each oxide, which the added thickness mostly repeats.", "note": "This is one small glass. Its step scatters from glass to glass by 0.6 to 1.2 V, depending on the layer, so only the mean of many is a prediction. A state's shares are as the DFT code divides it among the atoms, and another division would give other shares.", "zero_of_the_shifts": "The blank only adds HfO₂ to HfO₂, which should shift nothing, yet its vacuum step lies 0.26 ± 0.05 V from that of the stack with no layer, for an unknown cause. So the zero of these shifts is unsure by about that much, and those from the blank were mostly more negative than the measured ones.", "threshold_shift_of_all_cells_V": {"mean": -0.503, "standard_error": 0.077, "cells": 111, "mean_from_the_stack_with_no_layer": -0.244}, "r2SCAN": {"vacuum_step_hafnia_less_silica_eV": -2.177, "slab_gap_eV": 3.514, "highest_filled_state_shares": {"Si": 0.03, "O": 0.57, "Hf": 0.0, "Ac": 0.0, "Sn": 0.4}, "lowest_empty_state_shares": {"Si": 0.01, "O": 0.75, "Hf": 0.08, "Ac": 0.02, "Sn": 0.14}, "threshold_shift_V": 0.784, "largest_force_left_eV_per_angstrom": 1.375, "dopants": {"Ac": {"effective_coordination_number": 5.72, "oxygen_bond_angstrom": 2.538, "share_of_its_oxygens_on_Si": 0.39, "share_of_its_oxygens_on_Hf": 0.67}, "Sn": {"effective_coordination_number": 4.45, "oxygen_bond_angstrom": 2.06, "share_of_its_oxygens_on_Si": 0.53, "share_of_its_oxygens_on_Hf": 0.47}}, "Si_O_Si_bridges": 39, "oxygens_on_one_Si": 18, "O_O_bonds": 1}, "structure_from_the_learned_potentials": {"cell_angstrom": [10.5, 10.5, 30.0], "elements": "Si O O O O O O O O O Si Si O Si O O O O O Si O O Si Si Si O O Si O O O O O Si Si Si Si O O O Si O Si O O Si O Si O O O O O O O Si Si O O Si O Si Si O O Si O O O O O Si Hf Hf O Hf Hf O O O Hf O Hf O O O O O O O O O O O Hf Hf O O O O O O O O O O O Hf O O O Hf O Hf Hf O Hf O O Hf O Hf Hf O O Hf O O Hf O O Hf Hf O Hf O O O Hf O Hf O O Hf Ac O O O Ac Sn O O O Sn O O O Ac O O O Sn O O Sn Ac", "tags": "0100100000001111101000011001101000111101010101101010101100100110000111101112121222122222222111221122211212211212121112121222111221112121111212211111111111111111111111", "positions_angstrom": [[1.001, 0.464, 6.47], [0.803, 9.765, 10.578], [0.733, 9.462, 5.843], [10.414, 1.648, 6.128], [2.928, 0.068, 12.217], [9.079, 9.995, 8.807], [3.467, 5.588, 7.682], [7.79, 6.24, 5.482], [2.524, 7.428, 5.857], [0.857, 7.606, 7.795], [3.625, 1.691, 6.933], [9.263, 5.832, 6.064], [1.422, 2.846, 11.87], [7.458, 7.22, 15.902], [6.533, 1.148, 12.427], [9.962, 4.132, 11.085], [8.918, 7.991, 15.789], [1.061, 4.887, 8.031], [0.513, 10.138, 13.233], [0.24, 6.236, 8.424], [2.949, 3.075, 7.42], [9.174, 3.035, 8.161], [0.988, 7.881, 6.192], [9.135, 5.476, 10.713], [2.575, 3.962, 11.522], [4.939, 6.402, 5.534], [7.831, 2.153, 6.104], [1.421, 2.76, 16.756], [10.307, 6.383, 9.972], [4.55, 7.909, 7.614], [4.642, 1.617, 10.453], [6.599, 3.22, 8.161], [0.977, 0.293, 8.076], [2.572, 4.368, 8.294], [10.382, 2.6, 11.368], [0.054, 0.126, 9.419], [2.143, 6.76, 13.158], [7.32, 9.019, 10.645], [10.41, 6.859, 5.472], [6.404, 8.412, 16.197], [3.802, 6.824, 6.649], [7.7, 2.445, 10.428], [9.294, 2.764, 6.538], [7.989, 4.902, 9.704], [5.089, 1.95, 6.266], [5.78, 8.421, 10.914], [2.75, 4.142, 9.895], [7.906, 3.385, 9.138], [2.365, 5.457, 12.151], [3.947, 0.714, 8.167], [4.435, 1.357, 14.385], [9.305, 6.053, 7.689], [10.411, 1.61, 10.084], [6.349, 5.993, 7.644], [5.838, 7.936, 12.429], [7.625, 2.284, 12.067], [7.565, 9.588, 9.138], [6.233, 4.165, 5.707], [1.922, 8.096, 12.259], [6.339, 5.727, 6.037], [6.504, 0.295, 8.912], [4.945, 0.435, 9.434], [1.564, 9.697, 12.087], [2.498, 0.951, 6.022], [7.126, 8.416, 8.118], [6.422, 2.822, 6.574], [9.533, 4.225, 5.812], [8.409, 6.272, 11.881], [5.631, 7.118, 9.929], [7.303, 3.62, 12.921], [4.752, 9.516, 10.281], [5.906, 7.376, 8.349], [1.778, 3.064, 20.243], [8.982, 2.861, 20.373], [3.35, 1.81, 20.137], [8.844, 7.034, 24.099], [7.096, 5.192, 18.784], [1.84, 8.289, 22.515], [3.684, 9.548, 20.908], [1.843, 0.314, 22.71], [3.592, 9.701, 22.999], [5.342, 8.289, 22.517], [0.155, 0.266, 15.16], [0.096, 5.885, 24.523], [3.592, 3.078, 24.47], [8.843, 5.562, 22.713], [0.093, 8.324, 24.472], [5.341, 3.038, 22.514], [7.089, 3.077, 24.469], [7.092, 8.327, 24.474], [3.594, 0.638, 24.523], [10.085, 0.22, 17.104], [3.604, 4.218, 20.857], [7.09, 9.006, 20.846], [3.593, 4.45, 22.999], [0.093, 9.699, 23.001], [1.83, 4.738, 19.011], [3.927, 3.424, 12.26], [0.093, 3.076, 24.468], [7.092, 0.637, 24.528], [1.843, 3.039, 22.514], [5.722, 1.23, 19.472], [0.015, 4.293, 20.83], [3.593, 5.887, 24.526], [1.362, 8.981, 15.702], [8.842, 8.289, 22.517], [5.345, 0.313, 22.709], [0.017, 0.361, 18.992], [5.251, 4.103, 18.664], [5.342, 5.564, 22.71], [3.579, 6.742, 17.331], [7.092, 9.7, 23.003], [8.64, 1.326, 19.231], [1.844, 7.034, 24.097], [5.196, 2.912, 20.339], [1.971, 9.85, 18.937], [4.67, 2.482, 15.977], [8.842, 0.313, 22.714], [0.236, 6.39, 17.336], [5.343, 1.784, 24.097], [0.384, 7.113, 20.127], [8.842, 1.785, 24.099], [5.342, 7.034, 24.099], [7.091, 5.888, 24.523], [0.237, 1.767, 20.611], [5.262, 8.192, 20.358], [7.077, 3.884, 20.716], [0.093, 0.637, 24.524], [1.844, 1.786, 24.097], [8.482, 6.41, 19.638], [0.097, 9.541, 20.895], [1.882, 8.441, 20.407], [7.091, 4.45, 22.998], [9.073, 9.264, 18.808], [0.094, 4.45, 22.998], [5.055, 9.134, 18.644], [3.344, 7.074, 20.185], [8.872, 4.065, 18.71], [8.972, 8.204, 20.378], [1.845, 5.564, 22.707], [10.405, 5.505, 18.99], [3.589, 8.328, 24.469], [8.842, 3.039, 22.515], [3.712, 5.586, 18.838], [3.918, 8.589, 15.984], [1.491, 1.582, 15.603], [5.714, 6.441, 19.542], [9.261, 2.005, 12.401], [8.339, 3.347, 15.351], [4.452, 1.39, 12.42], [7.256, 6.551, 14.426], [4.201, 0.586, 17.025], [0.772, 6.44, 14.031], [0.294, 7.353, 15.7], [2.962, 3.352, 16.756], [5.445, 4.093, 15.098], [3.459, 6.904, 14.095], [5.502, 5.322, 13.204], [6.628, 2.203, 16.611], [8.857, 1.127, 15.077], [1.218, 2.136, 18.33], [8.089, 8.035, 12.918], [7.424, 5.953, 16.96], [0.101, 3.624, 16.406], [3.911, 0.28, 18.97], [7.385, 0.108, 17.458]]}, "structure_after_r2SCAN": {"cell_angstrom": [10.5, 10.5, 30.0], "elements": "Si O O O O O O O O O Si Si O Si O O O O O Si O O Si Si Si O O Si O O O O O Si Si Si Si O O O Si O Si O O Si O Si O O O O O O O Si Si O O Si O Si Si O O Si O O O O O Si Hf Hf O Hf Hf O O O Hf O Hf O O O O O O O O O O O Hf Hf O O O O O O O O O O O Hf O O O Hf O Hf Hf O Hf O O Hf O Hf Hf O O Hf O O Hf O O Hf Hf O Hf O O O Hf O Hf O O Hf Ac O O O Ac Sn O O O Sn O O O Ac O O O Sn O O Sn Ac", "tags": "0100100000001111101000011001101000111101010101101010101100100110000111101112121222122222222111221122211212211212121112121222111221112121111212211111111111111111111111", "positions_angstrom": [[1.001, 0.464, 6.47], [0.852, 9.707, 10.443], [0.733, 9.462, 5.843], [10.414, 1.648, 6.128], [2.98, 0.002, 12.118], [9.079, 9.995, 8.807], [3.467, 5.588, 7.682], [7.79, 6.24, 5.482], [2.524, 7.428, 5.857], [0.857, 7.606, 7.795], [3.625, 1.691, 6.933], [9.263, 5.832, 6.064], [1.385, 2.78, 11.893], [7.557, 6.93, 15.721], [6.536, 1.102, 12.437], [9.912, 4.096, 11.183], [9.045, 7.592, 15.7], [1.061, 4.887, 8.031], [0.555, 10.286, 12.999], [0.24, 6.236, 8.424], [2.949, 3.075, 7.42], [9.174, 3.035, 8.161], [0.988, 7.881, 6.192], [9.162, 5.461, 10.714], [2.522, 3.897, 11.49], [4.939, 6.402, 5.534], [7.831, 2.153, 6.104], [1.411, 3.04, 16.664], [10.354, 6.328, 9.982], [4.55, 7.909, 7.614], [4.7, 1.645, 10.419], [6.599, 3.22, 8.161], [0.977, 0.293, 8.076], [2.572, 4.368, 8.294], [10.335, 2.552, 11.415], [0.036, 0.119, 9.382], [2.146, 6.728, 13.023], [7.324, 9.026, 10.648], [10.41, 6.859, 5.472], [6.534, 8.093, 16.162], [3.802, 6.824, 6.649], [7.738, 2.394, 10.406], [9.294, 2.764, 6.538], [8.008, 4.886, 9.72], [5.089, 1.95, 6.266], [5.781, 8.44, 10.912], [2.729, 4.067, 9.881], [7.906, 3.385, 9.138], [2.278, 5.406, 12.056], [3.947, 0.714, 8.167], [4.332, 1.32, 14.295], [9.305, 6.053, 7.689], [10.346, 1.547, 10.15], [6.349, 5.993, 7.644], [5.843, 7.98, 12.432], [7.607, 2.239, 12.022], [7.565, 9.588, 9.138], [6.233, 4.165, 5.707], [1.865, 8.07, 12.157], [6.339, 5.727, 6.037], [6.504, 0.295, 8.912], [4.952, 0.436, 9.41], [1.615, 9.668, 11.901], [2.498, 0.951, 6.022], [7.126, 8.416, 8.118], [6.422, 2.822, 6.574], [9.533, 4.225, 5.812], [8.443, 6.343, 11.813], [5.639, 7.124, 9.941], [7.246, 3.598, 12.802], [4.754, 9.523, 10.267], [5.906, 7.376, 8.349], [1.666, 2.878, 19.888], [8.856, 2.633, 19.977], [3.201, 1.579, 19.804], [8.707, 6.791, 23.634], [6.994, 4.885, 18.451], [1.704, 8.045, 22.049], [3.503, 9.255, 20.45], [1.707, 0.071, 22.244], [3.456, 9.457, 22.533], [5.206, 8.045, 22.051], [0.646, 0.351, 14.844], [-0.041, 5.641, 24.057], [3.456, 2.834, 24.004], [8.706, 5.319, 22.248], [-0.044, 8.081, 24.006], [5.205, 2.795, 22.048], [6.952, 2.833, 24.004], [6.956, 8.084, 24.009], [3.458, 0.394, 24.058], [9.729, 0.139, 16.488], [3.518, 3.968, 20.41], [6.941, 8.687, 20.231], [3.457, 4.206, 22.533], [-0.044, 9.456, 22.536], [1.704, 4.592, 18.755], [3.876, 3.38, 12.235], [-0.043, 2.833, 24.002], [6.955, 0.394, 24.062], [1.707, 2.796, 22.048], [5.559, 0.887, 19.246], [-0.144, 4.031, 20.364], [3.457, 5.644, 24.06], [1.506, 9.115, 15.479], [8.706, 8.046, 22.051], [5.208, 0.07, 22.244], [-0.1, 0.183, 18.652], [5.22, 3.707, 18.155], [5.205, 5.32, 22.244], [3.605, 6.478, 16.771], [6.956, 9.456, 22.538], [8.53, 1.048, 18.911], [1.708, 6.791, 23.631], [5.059, 2.651, 19.93], [1.765, 9.63, 18.502], [4.679, 2.414, 15.905], [8.705, 0.069, 22.248], [0.674, 6.836, 17.512], [5.207, 1.541, 23.631], [0.144, 6.77, 19.952], [8.706, 1.542, 23.633], [5.206, 6.791, 23.634], [6.955, 5.644, 24.058], [0.121, 1.494, 20.215], [5.061, 7.857, 19.882], [6.943, 3.678, 20.292], [-0.043, 0.394, 24.058], [1.708, 1.543, 23.631], [8.36, 6.194, 19.126], [-0.046, 9.342, 20.426], [1.672, 8.056, 19.902], [6.955, 4.207, 22.533], [9.114, 9.07, 18.32], [-0.043, 4.207, 22.532], [4.824, 8.884, 18.202], [3.182, 6.812, 19.584], [8.721, 3.752, 18.293], [8.882, 7.955, 19.91], [1.709, 5.321, 22.241], [10.314, 5.243, 18.46], [3.452, 8.084, 24.003], [8.706, 2.795, 22.049], [3.597, 5.223, 18.183], [4.103, 8.463, 15.656], [1.448, 2.085, 15.314], [5.533, 6.139, 19.006], [9.222, 1.966, 12.507], [7.996, 3.538, 15.211], [4.466, 1.37, 12.351], [7.264, 6.396, 14.229], [4.035, 0.544, 16.819], [0.87, 6.47, 14.03], [0.49, 7.403, 15.693], [2.998, 3.548, 16.808], [5.486, 3.954, 14.919], [3.538, 6.865, 13.827], [5.434, 5.332, 12.947], [6.574, 1.958, 16.328], [9.278, 1.131, 15.396], [1.099, 2.006, 17.976], [8.088, 8.066, 12.906], [7.546, 5.522, 16.603], [0.233, 4.204, 16.656], [3.678, 0.006, 18.688], [7.019, -0.163, 17.489]]}, "run_times": ["melt and quench of 2 cells with the learned potential PET-MAD, 64 runs (166 atoms): 2,729 to 7,114 s each on 4 vCPUs (AMD EPYC, Intel Xeon).", "r²SCAN relaxation, 127 runs (166 atoms): 375 to 3,554 s each on 16 vCPUs (AMD EPYC, Intel Xeon).", "HSE06 single point, 3 runs (166 atoms): 745 to 1,917 s each on 16 vCPUs (AMD EPYC, Intel Xeon)."]}